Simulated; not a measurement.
{"formula": "Cu2GaF6", "space_group": "Pnnm", "property": "effective masses", "method": {"name": "r²SCAN without spin–orbit coupling or phonons, as the bare bands' conductivity masses, averaged over each edge's carriers at 300 K", "program": "The DFT code and BoltzTraP2 26.3.1", "known_error": "Our tests don't cover masses that fail their checks, or that are from a gap under 0.1 eV."}, "notes": ["Carrier masses, by BoltzTraP2 on the DFT code's bands in r²SCAN without spin–orbit coupling, whose gap is 0.06 eV. They are averaged over the carriers in all of a band edge's valleys at 300 K, with one relaxation time. Below, k is in the reciprocal axes of the conventional cell. The figures in these notes are only a guide, and aren't given as values.", "Values are capped at 50 mₑ. A heavier mass is only rough, and the interpolation's noise can make it far too light.", "The remaining notes are on the crystal's structure and ground state.", "r²SCAN can choose the wrong magnetic order, or give one to a crystal that really has none."], "caution": "Some of these results are doubtful; see the notes after them.", "structure": {"cell": {"a": 4.852, "b": 5.465, "c": 8.558}, "sites": [["Cu", "4e", 0, 0, 0.1898], ["Ga", "2c", 0, 0.5, 0], ["F", "4g", 0.1745, 0.1847, 0], ["F", "8h", 0.2326, 0.6299, 0.1565]], "relaxed_in": "r²SCAN", "starting_structure": "a calculated one from the Alexandria database"}, "values": {"electron_mass_mₑ": null, "hole_mass_mₑ": null}, "ground_state": {"method": "r²SCAN", "program": "dft", "energy_above_hull_meV_per_atom": 73, "magnetic_order": "ferromagnetic", "kind_of_order_is_decided_in_this_method": false}, "notes_on_the_results": {"notes": ["Electrons, whose edge lies at the zone-boundary point k = (0.5, 0, 0.5): 3.39 mₑ along c, 57 along a and 160 along b, with a harmonic mean of 9.41. Their density-of-states mass, that of one band with both spins which would hold as many carriers as all their valleys do, is 15.5 mₑ. Two bands of one spin meet at the edge. The other spin's edge lies about 1.34 eV higher.", "Holes, whose edge lies at the zone-boundary point k = (0, 0.5, 0.5): 5.54 mₑ along c, 16.3 along a and 59 along b, with a harmonic mean of 11.6. Their density-of-states mass, that of one band with both spins which would hold as many carriers as all their valleys do, is 9.94 mₑ. Two bands of one spin meet at the edge. The other spin's edge lies about 1.12 eV lower.", "With a gap under 0.1 eV the masses are unsure, since a slight error in the levels could close it, or change a light mass greatly.", "The remaining notes are on the crystal's structure and ground state.", "The magnetic order is undecided, since the lowest states are too close to rank with confidence.", "Without a U, the gap in r²SCAN of a compound with moments on an open d shell can be several times too narrow."]}, "run_times": {"this_property": ["r²SCAN single point with band energies, 6 runs (18 atoms, 480 k-points, spin-polarised): from 21 s (bands at 1 k-point) to 73 s (bands at 320 k-points) on 16 vCPUs (AMD EPYC), summing to 4.4 min.", "BoltzTraP2, band interpolation and Boltzmann transport (18 atoms, 4 bands, 548 irreducible k-points): 6 s on 4 vCPUs (AMD EPYC).", "Together these used 71 vCPU-minutes."]}}